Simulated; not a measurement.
{"series": "Atoms on a site of W, beside P on a site of S, in monolayer WS₂", "what_changes": "what is put in", "about": "These values are gathered from the members' own records, and the series may have further members that aren't given here. A pair of members is compared in the methods that have both. The methods disagree on it if two put it in opposite orders, each by more than any stated margin, and it's otherwise too close to tell if one is within that margin. Signs are counted likewise. A percentage is null where the mean size is within the margin. Agreement between methods doesn't show that they're right.", "quantities": [{"quantity": "the neutral defect's formation energy, with every element from its own phase, in eV", "methods_and_checks": ["Plane-wave DFT, of single defects or pairs in free-standing monolayers, in cells of 72 to 252 sites at Γ, with no spin–orbit coupling. Each charge's lowest shape and spin was searched for, and charged cells are corrected to a lone defect. HSE06, r²SCAN+rVV10 and rev-vdW-DF2 are relaxed on their own lattices. The screened hybrid, whose exact exchange follows the sheet's screening, is a single point on HSE06's structure. X_Y is X on a site of Y, v a vacancy, ad an adatom and i an interstitial. The levels missed their lab check, by about 15% of the gap against 12 that were measured on substrates, and ordered those no better than chance. HSE06's type of doping was right in 24 of 26 cases. No formation energy was checked against a measurement."], "members": [{"member": "V_W–P_S", "note": "Its reservoir is a metal that HSE06 suits poorly.", "HSE06": 2.04, "r²SCAN+rVV10": 2.0, "rev-vdW-DF2": 2.04}, {"member": "Nb_W–P_S", "HSE06": 1.63, "r²SCAN+rVV10": 1.52, "rev-vdW-DF2": 1.59}], "agreement": {"margin": 0.1, "all methods": {"on_each_member's_sign": {"agree": 2, "disagree": 0}, "on_each_pair's_order": {"agree": 1, "disagree": 0}}, "r²SCAN+rVV10 against HSE06": {"on_each_member's_sign": {"agree": 2, "disagree": 0}, "on_each_pair's_order": {"agree": 1, "disagree": 0}, "mean_difference": -0.075, "mean_absolute_difference_as_percent_of_the_mean_size": 4.1, "mean_absolute_difference_in_changes_between_members_as_percent_of_their_mean_size": 17.1}, "rev-vdW-DF2 against HSE06": {"on_each_member's_sign": {"agree": 2, "disagree": 0}, "on_each_pair's_order": {"agree": 1, "disagree": 0}, "mean_difference": -0.02, "mean_absolute_difference_as_percent_of_the_mean_size": 1.1, "mean_absolute_difference_in_changes_between_members_as_percent_of_their_mean_size": 9.8}}}, {"quantity": "the (+1/0) level, in eV above the middle of each method's own gap", "methods_and_checks": ["Plane-wave DFT, of single defects or pairs in free-standing monolayers, in cells of 72 to 252 sites at Γ, with no spin–orbit coupling. Each charge's lowest shape and spin was searched for, and charged cells are corrected to a lone defect. HSE06, r²SCAN+rVV10 and rev-vdW-DF2 are relaxed on their own lattices. The screened hybrid, whose exact exchange follows the sheet's screening, is a single point on HSE06's structure. X_Y is X on a site of Y, v a vacancy, ad an adatom and i an interstitial. The levels missed their lab check, by about 15% of the gap against 12 that were measured on substrates, and ordered those no better than chance. HSE06's type of doping was right in 24 of 26 cases. No formation energy was checked against a measurement."], "members": [{"member": "V_W–P_S", "note": "HSE06's gap is 2.36 eV. The defect overlaps its images, so this value depends on the cell's size. In r²SCAN+rVV10 it moves by -0.17 eV from Γ to the zone's boundary.", "HSE06": -1.33, "screened hybrid": -1.3, "r²SCAN+rVV10": -1.21, "rev-vdW-DF2": -1.18}, {"member": "Nb_W–P_S", "note": "HSE06's gap is 2.36 eV. The defect overlaps its images, so this value depends on the cell's size.", "HSE06": -1.4, "screened hybrid": -1.35}], "agreement": {"margin": 0.1, "all methods": {"on_each_member's_sign": {"agree": 2, "disagree": 0}, "on_each_pair's_order": {"agree": 0, "disagree": 0, "too_close_to_tell": 1}}, "screened hybrid against HSE06": {"on_each_member's_sign": {"agree": 2, "disagree": 0}, "on_each_pair's_order": {"agree": 0, "disagree": 0, "too_close_to_tell": 1}, "mean_difference": 0.04, "mean_absolute_difference_as_percent_of_the_mean_size": 2.9, "mean_absolute_difference_in_changes_between_members_as_percent_of_their_mean_size": null}}}, {"quantity": "the (0/-1) level, in eV above the middle of each method's own gap", "methods_and_checks": ["Plane-wave DFT, of single defects or pairs in free-standing monolayers, in cells of 72 to 252 sites at Γ, with no spin–orbit coupling. Each charge's lowest shape and spin was searched for, and charged cells are corrected to a lone defect. HSE06, r²SCAN+rVV10 and rev-vdW-DF2 are relaxed on their own lattices. The screened hybrid, whose exact exchange follows the sheet's screening, is a single point on HSE06's structure. X_Y is X on a site of Y, v a vacancy, ad an adatom and i an interstitial. The levels missed their lab check, by about 15% of the gap against 12 that were measured on substrates, and ordered those no better than chance. HSE06's type of doping was right in 24 of 26 cases. No formation energy was checked against a measurement."], "members": [{"member": "V_W–P_S", "note": "HSE06's gap is 2.36 eV.", "HSE06": -0.4, "screened hybrid": -0.38, "r²SCAN+rVV10": -0.34, "rev-vdW-DF2": -0.34}, {"member": "Nb_W–P_S", "note": "HSE06's gap is 2.36 eV.", "HSE06": -0.52, "screened hybrid": -0.48, "r²SCAN+rVV10": -0.39, "rev-vdW-DF2": -0.37}], "agreement": {"margin": 0.1, "all methods": {"on_each_member's_sign": {"agree": 2, "disagree": 0}, "on_each_pair's_order": {"agree": 0, "disagree": 0, "too_close_to_tell": 1}}, "screened hybrid against HSE06": {"on_each_member's_sign": {"agree": 2, "disagree": 0}, "on_each_pair's_order": {"agree": 0, "disagree": 0, "too_close_to_tell": 1}, "mean_difference": 0.03, "mean_absolute_difference_as_percent_of_the_mean_size": 6.5, "mean_absolute_difference_in_changes_between_members_as_percent_of_their_mean_size": 16.7}, "r²SCAN+rVV10 against HSE06": {"on_each_member's_sign": {"agree": 2, "disagree": 0}, "on_each_pair's_order": {"agree": 0, "disagree": 0, "too_close_to_tell": 1}, "mean_difference": 0.095, "mean_absolute_difference_as_percent_of_the_mean_size": 20.7, "mean_absolute_difference_in_changes_between_members_as_percent_of_their_mean_size": 58.3}, "rev-vdW-DF2 against HSE06": {"on_each_member's_sign": {"agree": 2, "disagree": 0}, "on_each_pair's_order": {"agree": 0, "disagree": 0, "too_close_to_tell": 1}, "mean_difference": 0.105, "mean_absolute_difference_as_percent_of_the_mean_size": 22.8, "mean_absolute_difference_in_changes_between_members_as_percent_of_their_mean_size": 75.0}}}]}